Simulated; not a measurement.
{"formula": "Hf3Ag2In2", "space_group": "C2/m", "property": "Bader charges", "method": {"name": "r²SCAN, with Bader's analysis of the density", "program": "our DFT code", "known_error": "In our tests on over 100 crystals, our DFT code's and VASP's mean charges of an element differed by 0.01 e in the median, and by about 0.3 e at most, in perchlorates, where our DFT code's match a calculation with all the electrons."}, "notes": ["Sites are numbered by element in the order of the structure's list, and are given only where an element's atoms differ by 0.05 e or more.", "A Bader charge is not an oxidation state: in a salt it's usually smaller, and in an alloy it also counts how the atoms share the space.", "Our own script averages the atoms' charges, and gives any maximum of the density on a bond between two like atoms of a non-metal or metalloid to those atoms.", "The values leave out spin–orbit coupling.", "The remaining notes are on the crystal's structure and ground state.", "r²SCAN can give a metal moments that are too large, or that the real one lacks, and can choose the wrong order."], "caution": "Some of these results are doubtful; see the notes after them.", "structure": {"cell": {"a": 11.767, "b": 3.256, "c": 7.681, "beta": 103.77}, "sites": [["Hf", "2a", 0, 0, 0], ["Hf", "4i", 0.1446, 0, 0.4039], ["Ag", "4i", 0.2887, 0, 0.8733], ["In", "4i", 0.4101, 0, 0.2887]], "relaxed_in": "r²SCAN", "starting_structure": "a calculated one from the Alexandria database"}, "values": {"mean_charges_e": null}, "ground_state": {"method": "r²SCAN", "program": "our DFT code", "energy_above_hull_meV_per_atom": 80, "magnetic_order": "antiferromagnetic"}, "notes_on_the_results": {"notes": ["A run for this analysis departs from the ground state's: a moment differs by 0.40 μB. So one of the two isn't converged, or they are in different states. For that reason its figures, which follow, don't count as the crystal's values.", "Bader charges, in e, as each element's mean: Hf +0.90, Ag −0.77 and In −0.58.", "Where an element's atoms differ, their charges by site are: Hf1 +1.10 and Hf2 +0.81.", "The atoms' regions have mean volumes, in Å³, of: Hf 18.2, Ag 20.6 and In 23.6."]}, "run_times": {"this_property": ["Our DFT code, r²SCAN single point with Bader charges, 2 runs (14 atoms, 375 k-points, spin-polarised): 2.1 to 2.3 min each on 16 vCPUs (AMD EPYC)."]}}